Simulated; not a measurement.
{"fragment": "Ta(HN(CH3)2)(N(CH3)2)4N", "formula": "TaC10H31N6", "face": "ε-TaN(10-11)", "about": "Part of a network of reactions for the thermal atomic layer deposition of TaN on itself. The slab was cut from the crystal at rev-vdW-DF2's lattice (a = 5.210, c = 2.913 Å), and is 9.2 Å thick, with its lowest 58% of atoms held and N outermost. In rev-vdW-DF2 it had the lowest surface energy of 12 endings with the film's own formula, of 4 low-index faces that aren't polar, each in its smallest cell. In rev-vdW-DF2's tests of this slab with Cl, CO and an adatom, a finer k-mesh than the energies' moved an energy of adsorption by up to 0.02 eV (0.7%), a wider cell (where the site was the same) by 0.006 eV (0.3%), and more held layers by 0.03 eV (1.1%), where the percentages are of those energies' mean size. Vibrations are taken on a rigid slab, so by the reduced mass the stretch of a bond to one of its N, other than H's, can be a quarter or more too low. The film is taken to be this form of the crystal, though it may grow in another, or be amorphous.", "method": "Plane-wave PAW DFT. rev-vdW-DF2 made the structures and vibrations, from starts that learned potentials proposed, and r²SCAN+rVV10, optB88-vdW and RPBE are single points on those structures. optB88-vdW is close kin to rev-vdW-DF2, so their agreement shows little, and RPBE has no dispersion, so it binds large fragments too weakly. A star marks what is adsorbed. Each fragment is alone in its cell on a clean face, where a film that grows is crowded and rough. Energies are electronic, with no zero-point energy unless they say so. The slab is Ta84N84, with its lowest 98 atoms held, in a cell of 1.96 nm² by 27.5 Å, with a dipole correction. Its k-mesh is 2×2 shifted for structures and 2×2 shifted for energies, which are extrapolated from a Gaussian smearing of 0.2 eV. Each energy had a search for lower electronic states. rev-vdW-DF2's also tested for a magnet, and the other methods have spin only where it found one. Free molecules and solids were relaxed in rev-vdW-DF2 too, in cells and meshes of their own, and each method has one cutoff for them and the slab. Atoms count as bonded within 1.22 times the sum of their covalent radii plus 0.1 Å, and hollows of different stacking aren't told apart. Wavenumbers are with the slab held still, so by the reduced mass the stretch of a bond to one of its atoms is too low, by up to about half where that atom is much the lighter.", "search": "The learned potential PET-MAD relaxed 112 starts, which were made by docking it at random sites. It then tried 96 changes to the lowest. Another learned potential relaxed 144 more starts. DFT relaxed 5 of the proposed structures. Its state came from none of those searches' starts, but from a second search or a saddle's descent.", "known_errors": ["Against 9 binding energies of H, O and small molecules on Ru, Rh and Ir, derived from measurements, the mean absolute error was 0.33 eV (29% of the mean size) in rev-vdW-DF2, 0.49 (43%) in r²SCAN+rVV10, 0.33 (29%) in optB88-vdW and 0.29 (25%) in RPBE. In rev-vdW-DF2, all of them were too strong. RPBE's error is mostly that of NH₃ and two alkanes, which it binds too weakly or not at all. In rev-vdW-DF2, 7 differences between them of over 0.2 eV (0.61 on average) were 25% off, and 100% had the right sign. So rev-vdW-DF2 missed our pass mark (0.2 eV and 25%, with differences under 50% off and 85% right in sign). Trends between faces are barely tested. No measured case had a halogen, a precursor or a large ligand, or was on Mo or a compound.", "In all 26 whole reactions that were checked against tabulated enthalpies (of metal halides, carbonyls and RuO₄), all four methods put the way from the gaseous precursor to the film too far uphill, by a mean 1.6 to 1.9 eV a molecule (47% to 57% of the mean size). Their spread doesn't show this error, and how it's shared among the steps is unknown.", "A random 75 early fragments were searched again, about three times as hard and from another seed. In rev-vdW-DF2 that found a state over 0.1 eV lower (3% of a mean formation energy) in 6 of them, by at most 0.8 eV. The larger ones among them had had about 50 to 65 starts on PET-MAD, where later ones have 112."], "first_starts_that_became_something_else_on_PET-MAD": {"Ta(HN(CH3)2)(N(CH3)2)3N* + N(CH3)2*": 25, "Ta(N(CH3)2)3N* + HN(CH3)2* + N(CH3)2*": 21, "Ta(HN(CH3)2)(N(CH3)2)2N* + 2 N(CH3)2*": 8, "Ta(N(CH3)2)4N* + HN(CH3)2*": 7, "others": 22}, "formation_energy_eV": {"reaction": "Ta(solid) + 10 CH4(g) + 6 NH3(g) → Ta(HN(CH3)2)(N(CH3)2)4N* + 13.5 H2(g)", "rev-vdW-DF2": 4.79, "r²SCAN+rVV10": 5.37, "optB88-vdW": 3.99, "RPBE": 11.32, "range": "7.33 eV, 115% of their mean size (1.38 eV without RPBE)", "signs": "agree"}, "in_rev-vdW-DF2": {"bonded": "Ta to 1 Ta; N to 1 Ta (×2); N to 2 Ta", "bonds_to_the_slab_Å": {"Ta1–Ta(s)": [3.17], "N25–Ta(s)": [2.39], "N43–Ta(s)": [2.3], "N48–Ta(s)": [2.1, 2.1]}, "own_bonds_Å": {"Ta1–N6": 2.45, "C2–N6": 1.48, "N6–C8": 1.48, "Ta1–N16": 2.12, "C12–N16": 1.45, "N16–C17": 1.46, "C21–H22": 1.14, "Ta1–N25": 2.33, "C21–N25": 1.47, "N25–C26": 1.47, "Ta1–N34": 2.02, "C30–N34": 1.46, "N34–C35": 1.46, "Ta1–N43": 2.31, "C39–N43": 1.48, "N43–C44": 1.48, "Ta1–N48": 1.95}, "bader_charge_e": -1.11, "bader_charges_e": {"Ta1": 2.49, "C2": 0.28, "N6": -0.99, "C8": 0.31, "C12": 0.35, "N16": -1.12, "C17": 0.33, "C21": 0.28, "N25": -1.12, "C26": 0.28, "C30": 0.34, "N34": -1.11, "C35": 0.31, "C39": 0.3, "N43": -1.15, "C44": 0.29, "N48": -1.49}, "work_function_eV": {"clean": 4.27, "with_it": 3.26}, "d_band_centre_of_the_bonded_atoms_when_clean_eV": 0.94, "largest_move_of_a_slab_atom_Å": 0.19, "wavenumbers_cm-1": "38 45 66 73 93 106 112 117 122 127 149 158 164 176 185 193 201 212 224 225 230 236 250 254 263 268 275 280 286 296 307 314 321 331 335 340 350 352 377 382 405 421 428 442 453 482 502 507 521 538 744 879 883 888 932 953 987 995 998 1004 1027 1032 1036 1037 1058 1061 1066 1072 1081 1101 1107 1108 1115 1119 1120 1122 1175 1181 1191 1213 1220 1246 1321 1361 1368 1376 1379 1379 1382 1391 1401 1403 1404 1406 1409 1413 1416 1418 1424 1429 1430 1437 1438 1441 1445 1449 1451 1455 1459 1462 1464 1466 1475 2470 2783 2802 2830 2851 2860 2861 2869 2875 2895 2895 2903 2917 2917 2929 2935 2953 2975 2985 2986 2990 3031 3032 3046 3054 3063 3063 3066 3068 3086 3334", "poses_and_their_eV_above_it_on_the_structures_mesh": [["Ta to 1 Ta; N to 1 Ta (×2); N to 2 Ta", 0.0], ["Ta to 1 Ta; C to 1 Ta; N to 1 Ta; N to 2 Ta", 0.08], ["Ta to 1 Ta; N to 1 Ta (×2); C to 1 Ta; H to 1 Ta; N to 2 Ta", 0.15], ["Ta to 1 Ta; N to 1 Ta; N to 2 Ta", 0.25]], "structure_Å": "Ta1 0.00 0.00 2.36; C2 0.54 -3.23 2.64; H3 0.17 -4.27 2.58; H4 0.98 -2.92 1.68; H5 1.31 -3.18 3.41; N6 -0.57 -2.30 2.98; H7 -1.31 -2.50 2.30; C8 -1.09 -2.66 4.32; H9 -0.31 -2.49 5.07; H10 -1.39 -3.73 4.35; H11 -1.96 -2.05 4.57; C12 -1.84 0.63 5.00; H13 -1.54 0.23 6.00; H14 -2.53 -0.08 4.55; H15 -2.41 1.57 5.21; N16 -0.67 0.87 4.18; C17 0.16 1.83 4.89; H18 1.14 1.95 4.42; H19 -0.33 2.82 4.93; H20 0.33 1.52 5.94; C21 0.42 3.22 1.95; H22 0.95 4.04 1.36; H23 0.58 3.51 3.00; H24 -0.64 3.22 1.70; N25 1.06 1.93 1.60; C26 2.47 2.06 1.99; H27 2.88 3.04 1.70; H28 3.07 1.24 1.53; H29 2.63 1.93 3.08; C30 1.80 -0.77 4.82; H31 2.60 -0.14 5.24; H32 0.86 -0.56 5.35; H33 2.09 -1.82 5.01; N34 1.66 -0.52 3.39; C35 2.91 -0.92 2.74; H36 3.75 -0.30 3.12; H37 2.85 -0.82 1.66; H38 3.16 -1.97 2.95; C39 -3.21 -1.17 2.13; H40 -4.20 -0.91 1.73; H41 -3.34 -1.30 3.21; H42 -2.96 -2.13 1.66; N43 -2.24 -0.10 1.81; C44 -2.92 1.17 2.17; H45 -2.23 2.02 2.16; H46 -3.72 1.39 1.44; H47 -3.39 1.09 3.17; N48 0.20 -0.82 0.61; Ta(s) -1.56 -0.22 -0.38; Ta(s) 0.82 1.95 -0.78; Ta(s) 1.23 -1.26 -1.17"}, "doubts": ["Some of these results are doubtful; see the notes after them."], "notes_on_the_results": {"doubts": ["In DFT 1 of its 5 starts didn't stay whole, and the lowest of those became Ta(N(CH3)2)3N* + HN(CH3)2* + N(CH3)2*, so this minimum may be a high and short-lived one, whose energy is no guide to how strongly the face binds it."]}, "run_times": ["a search for a fragment's poses with the learned potential PET-MAD (216 atoms): 3,693 s on 16 vCPUs (AMD EPYC).", "relaxations with a learned potential, and not DFT (216 atoms): 33 s on one shared H100.", "rev-vdW-DF2 relaxation of a slab, 6 runs (168 to 216 atoms): 202 to 3,466 s each on 16 vCPUs (AMD EPYC, Intel Xeon).", "a run of the DFT code that needed more memory, 3 runs (168 to 216 atoms): 312 to 507 s each on 16 vCPUs (AMD EPYC, Intel Xeon).", "rev-vdW-DF2 single point on a slab, with a search for lower electronic states, 3 runs (168 to 216 atoms): 529 to 890 s each on 32 vCPUs (AMD EPYC, Intel Xeon).", "r²SCAN+rVV10 single point on a slab, with a search for lower electronic states, 2 runs (168 to 216 atoms): 1,000 to 1,034 s each on 16 vCPUs (Intel Xeon).", "optB88-vdW single point on a slab, with a search for lower electronic states, 2 runs (168 to 216 atoms): 306 to 496 s each on 16 vCPUs (Intel Xeon).", "RPBE single point on a slab, with a search for lower electronic states, 2 runs (168 to 216 atoms): 198 to 431 s each on 16 vCPUs (AMD EPYC, Intel Xeon).", "rev-vdW-DF2 single point on a slab, with a search for lower electronic states (168 atoms): 192 s on 16 vCPUs (AMD EPYC).", "rev-vdW-DF2 force constants of an adsorbate by finite differences in the DFT code, 8 runs (216 atoms): 3,382 to 14,330 s each on 16 vCPUs (AMD EPYC, Intel Xeon)."]}